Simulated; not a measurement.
{"formula": "Y3TaN4", "space_group": "Cmmm", "property": "electric field gradients and quadrupole couplings", "method": {"name": "r²SCAN", "program": "dft", "known_error": "In our tests on 74 crystals, 83 quadrupole couplings of various elements lay typically 10% from the measured ones, and within 25% four times in five, though small ones can be far off."}, "notes": ["The gradients are for atoms at rest. Vzz is the tensor's principal value of largest size. A coupling is the size of eQVzz/h, for the isotope's tabulated quadrupole moment Q (Stone, IAEA, INDC(NDS)-0833, 2021). A site's number counts its element's sites in the structure's order.", "Spin–orbit coupling is left out, which can move the gradients at and beside Ta. In our tests it moved some heavy elements' by next to nothing, and Bi's in Bi₂Se₃ by over half."], "caution": "Some of these results are doubtful; see the notes after them.", "structure": {"cell": {"a": 6.725, "b": 9.443, "c": 3.333}, "sites": [["Y", "2a", 0, 0, 0], ["Y", "4f", 0.25, 0.25, 0.5], ["Ta", "2b", 0.5, 0, 0], ["N", "4h", 0.2725, 0, 0.5], ["N", "4i", 0, 0.2668, 0]], "relaxed_in": "r²SCAN", "starting_structure": "a calculated one from the Alexandria database"}, "values": {"sites": {"Y1": {"Vzz_1e21_V_per_m2": -2.13, "asymmetry": 0.23}, "Y2": {"Vzz_1e21_V_per_m2": -3.33, "asymmetry": 0.79}, "Ta": {"Vzz_1e21_V_per_m2": -12.7, "asymmetry": 0.24, "isotope": "181Ta", "quadrupole_coupling_size_MHz": 971, "highest_NQR_line_MHz": 207}, "N1": {"Vzz_1e21_V_per_m2": -1.76, "asymmetry": 0.33, "Vzz_axis": "along b (towards a neighbouring Y)", "isotope": "14N", "quadrupole_coupling_size_MHz": 0.871, "highest_NQR_line_MHz": 0.726}, "N2": {"Vzz_1e21_V_per_m2": 1.38, "asymmetry": 0.01, "Vzz_axis": "along b (towards a neighbouring Ta)", "isotope": "14N", "quadrupole_coupling_size_MHz": 0.684, "highest_NQR_line_MHz": 0.515}}}, "ground_state": {"method": "r²SCAN", "program": "dft", "energy_above_hull_meV_per_atom": 67, "magnetic_order": "none"}, "notes_on_the_results": {"notes": ["By Löwdin's projections, N1's p orbital along the axis of Vzz holds 1.44 electrons, and the two across it 1.40 each on average; N2's p orbital along the axis of Vzz holds 1.40 electrons, and the two across it 1.43 each on average. These counts move charge from anions to cations, so they compare only between sites with like neighbours, and to about 0.03 electron. In our tests an imbalance of under 0.2 electron followed the gradient poorly.", "At Y1, Y2 and Ta, a coarser mesh of k-points may change the gradient by up to a quarter, or by 0.04 × 10²¹ V/m² where it is small."]}, "run_times": {"this_property": ["r²SCAN single point with electric field gradients, 2 runs (8 atoms): 9 s (1,920 k-points) and 10 s (3,456 k-points) on 16 vCPUs (AMD EPYC).", "r²SCAN single point (8 atoms, 864 k-points): 19 s on 4 vCPUs (AMD EPYC).", "Together these used 6.3 vCPU-minutes."]}}